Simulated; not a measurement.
{"formula": "TiBe12", "space_group": "I4/mmm", "property": "the bulk modulus, at the volume where the RPA's energy is least", "method": {"name": "the RPA on the bulk modulus, starting from the crystal as relaxed in r²SCAN", "program": "our DFT code", "by_quantity": ["bulk modulus: RPA"], "in_general": "Exact exchange plus correlation in the random-phase approximation (RPA), on r²SCAN's orbitals (usually PBEsol's with Na), at five volumes, without vibrations. The ground state's method gives the curve's shape. Against measurements listed by Goldzak et al. (2022) and Levämäki et al. (2014), it missed on average by 2% for seven simple insulators, 4% for ten nonmagnetic transition metals and 7% for five soft metals. r²SCAN missed by 3, 8 and 6%. VASP gives the exchange and correlation energies, or our DFT code for a soft metal, and the other repeats them only in a separate check. Our own scripts choose the cells, combine and extrapolate the runs, and fit the curve.", "caveats": ["The error is judged from the energies' scatter and their changes with the settings, and from the error of the volume, on which a modulus depends steeply. It leaves out the RPA's own error."]}, "notes": ["The error is judged from the energies' scatter and their changes with the settings, and from the error of the volume, on which a modulus depends steeply. It leaves out the RPA's own error. The calculations went as far as 64 k-points, with reduced cutoffs on the finest mesh."], "values": {"bulk_modulus_by_the_RPA_in_GPa": 127}, "structure": {"cell": {"a": 7.321, "c": 4.151}, "sites": [["Ti", "2a", 0, 0, 0], ["Be", "8f", 0.25, 0.25, 0.25], ["Be", "8i", 0.3512, 0, 0], ["Be", "8j", 0.2829, 0.5, 0]], "relaxed_in": "r²SCAN", "starting_structure": "a calculated one from the Materials Project"}, "notes_on_the_results": {"notes": ["Our DFT code calculated the energy by the RPA, with exact exchange, on r²SCAN's orbitals, at 7.01, 7.74, 8.56, 9.46 and 10.45 Å³ per atom. The cell's shape changes as it does under a slight pressure in r²SCAN. At each volume, r²SCAN relaxed the atoms.", "Bulk modulus by the RPA: 127 ± 6 GPa, at zero pressure and without vibrations. That is at 8.53 Å³ per atom, where its energy is least.", "From the same cells r²SCAN gives 129 GPa, at its own 8.56 Å³ per atom. The two methods' own moduli differ by no more than the error, so this doesn't settle which is the larger.", "At those volumes the RPA's energy lies 144, 33, 0, 34 and 126 meV per atom above the lowest of them, and r²SCAN's figures are 151, 36, 0, 33 and 125.", "r²SCAN's curve is scaled and tilted to fit the RPA's energies, which scatter about it by 0.1 meV per atom. The symmetry is kept, so nothing here tests whether the crystal is stable."], "on_the_method": {"uncertainty_of_the_calculation": {"bulk modulus": "5 GPa"}}}, "run_times": {"this_calculation": ["Our DFT code, r²SCAN relaxation in a fixed cell, 7 runs (13 atoms, 768 k-points): from 5 s to 16 s (both of those: 3 steps) on 16 vCPUs (AMD EPYC), summing to 55 s.", "Our DFT code, RPA@r²SCAN total energy at reduced cutoffs with its ground state, 9 runs (13 atoms, 200 eV response cutoff): from 3.8 min (3×3×3 k-mesh, 253 empty bands) to 36 min (4×4×4 k-mesh, 229 empty bands) on 16 vCPUs (AMD EPYC), summing to 2.0 h.", "Our DFT code, RPA@r²SCAN total energy at reduced cutoffs with its ground state (13 atoms, 4×4×4 k-mesh, 309 empty bands, 200 eV response cutoff): 23 min on 32 vCPUs (AMD EPYC).", "Our DFT code, r²SCAN single point, 5 runs (13 atoms, 14×14×14 k-mesh, 800 eV cutoff): 8 to 12 s each on 16 vCPUs (AMD EPYC), summing to 50 s.", "Our DFT code, RPA@r²SCAN total energy with its ground state, 3 runs (13 atoms, 3×3×3 k-mesh, 400 eV response cutoff): from 5.9 min (585 empty bands) to 16 min (714 empty bands) on 16 vCPUs, summing to 29 min.", "Our DFT code, RPA@r²SCAN total energy with its ground state, 2 runs (13 atoms, 3×3×3 k-mesh, 400 eV response cutoff): 6.4 min (790 empty bands) and 8.0 min (873 empty bands) on 32 vCPUs (AMD EPYC).", "Together these used 60 vCPU-hours."]}}